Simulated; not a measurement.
{"formula": "BaAg2RuBr8", "space_group": "P-1", "property": "relaxed structure and formation energy", "method": {"name": "r²SCAN+rVV10", "program": "dft", "known_error": "On layered crystals in our tests, it missed measured formation enthalpies by 0.08 eV per atom and volumes by 1.9% on average. Its competing phases and elements may have used any of our builds. Put on one zero, their energies agreed within 0.13 meV per atom in nine of ten, but about one magnetic run in fifty ended in another state."}, "notes": ["The hull is built from a list of measured and predicted phases of these elements, in the same method. Most of those were relaxed by a learned potential and then loosely by DFT, which in a few left the potential's cell as it was.", "In our tests the cohesive energies of 22 transition metals missed by 0.4 eV per atom on average, and a compound carries its elements' errors in proportion.", "A label such as Br1 counts that element's sites, in the structure's order.", "Our list of phases has no other structure of this formula, so none was compared.", "Its gap is called direct or indirect in the zone of the magnetic cell, which is twice as large as the crystal's primitive cell and folds its bands.", "Without a U, the gap in r²SCAN+rVV10 of a compound with moments on an open d shell can be several times too narrow.", "The calculation leaves out spin–orbit coupling, which is strong on Ru, and can change or remove the moments, and with them the order and any gap.", "r²SCAN+rVV10 can choose the wrong magnetic order, or give one to a crystal that really has none."], "structure": {"cell": {"a": 6.189, "b": 6.655, "c": 8.868, "alpha": 90.14, "beta": 90.72, "gamma": 110.45}, "sites": [["Ag", "2i", 0.0106, 0.5099, 0.234], ["Ba", "1a", 0, 0, 0], ["Ru", "1b", 0, 0, 0.5], ["Br", "2i", 0.2264, 0.7637, 0.4972], ["Br", "2i", 0.2588, 0.2351, 0.306], ["Br", "2i", 0.2637, 0.2313, 0.6994], ["Br", "2i", 0.3031, 0.6928, 0.9937]], "relaxed_in": "r²SCAN+rVV10", "before_relaxation": {"source": "a calculated one from the Alexandria database", "space_group": "P-1", "cell": {"a": 6.644, "b": 6.966, "c": 8.809, "alpha": 90.91, "beta": 90.93, "gamma": 109.17}, "sites": [["Ag", "2i", 0.0048, 0.5066, 0.2382], ["Ba", "1a", 0, 0, 0], ["Ru", "1b", 0, 0, 0.5], ["Br", "2i", 0.2057, 0.7599, 0.4891], ["Br", "2i", 0.2413, 0.2268, 0.3094], ["Br", "2i", 0.2525, 0.2141, 0.703], ["Br", "2i", 0.2732, 0.6925, 0.9932]]}}, "values": {"formation_energy_eV_per_atom": -0.889, "energy_above_hull_meV_per_atom": 43, "cohesive_energy_eV_per_atom": 3.15, "band_gap_eV": 0.29, "gap_is_direct": false, "least_direct_gap_eV": 0.33, "density_g_per_cm3": 5.31, "volume_Å3_per_atom": 28.52, "magnetic_order": "antiferromagnetic", "kind_of_order_is_decided_in_this_method": true, "net_moment_μB_per_formula_unit": 0.0, "dimensions_of_bonding": 2, "is_polar": false, "nearest_neighbours_Å": {"Ru–Br": 2.44, "Ag–Br": 2.78, "Ba–Br": 3.22}, "neighbours": {"Ag": "6 Br at 2.78 to 3.06 Å [AgBr₆ octahedron, uneven bonds, angles 72 to 109°]", "Ba": "8 Br (2 at 3.22, 4 at 3.24 and 2 at 4.08 Å) and 4 Ag (2 at 3.89 and 2 at 3.95 Å) [2 more Br at 4.33 Å]", "Ru": "6 Br (2 at 2.44 and 4 at 2.51 Å) [RuBr₆ octahedron]", "Br1": "1 Ru at 2.44 Å and 2 Ag at 2.90 and 3.06 Å", "Br2 and Br3": "1 Ru at 2.51 Å, 1 Ag at 2.84 to 2.87 Å (Ru–Br–Ag 97 to 101°) and 1 Ba at 3.24 Å", "Br4": "2 Ag at 2.78 and 2.81 Å (96° apart) and 2 Ba at 3.22 and 4.08 Å"}, "lowest_mixture_of_other_formulas": [{"formula": "Ag5Br6", "space_group": "C2/m", "share_of_atoms": 0.367, "formation_energy_eV_per_atom": -0.418, "structure_is_from": "Alexandria"}, {"formula": "BaBr2", "space_group": "Pnma", "share_of_atoms": 0.25, "formation_energy_eV_per_atom": -2.556, "structure_is_from": "the Materials Project"}, {"formula": "RuBr4", "space_group": "Pbca", "share_of_atoms": 0.25, "formation_energy_eV_per_atom": -0.344, "structure_is_by_analogy": true}, {"formula": "RuBr3", "space_group": "Pmmn", "share_of_atoms": 0.133, "formation_energy_eV_per_atom": -0.405, "structure_is_from": "the Materials Project"}], "energy_above_that_mixture_meV_per_atom": 43}, "notes_on_the_results": {"notes": ["DFT reaches this structure both by itself and after a learned potential has taken the relaxation's first steps. No distortion of lower symmetry was looked for, except any that an order of spins or orbitals brings, so the crystal may be unstable against one.", "Through its 6 Br, Ag shares edges with 2 Ag, 2 Ba and 2 Ru, and corners with 2 Ba. Through its 8 Br, Ba shares edges with 4 Ag, 2 Ba and 2 Ru, and corners with 4 Ag. Through its 6 Br, Ru shares edges with 4 Ag and 2 Ba.", "The strongest bonds, judged by their lengths, form layers, and the shortest contact between those is Br–Br at 3.61 Å.", "The formation energy is relative to fcc Ag, bcc Ba, hcp Ru and solid Br₂."]}, "run_times": {"relaxation_and_ground_state": ["The learned potential PET-MAD, first guess at the structure, which DFT may not use (12 atoms): 12 s on 4 vCPUs (AMD EPYC).", "r²SCAN+rVV10 single point, 22 runs (spin-polarised): from 10 s (12 atoms, 48 k-points, light settings) to 71 s (12 atoms, 144 k-points) on 16 vCPUs, summing to 10 min.", "r²SCAN+rVV10 single point (12 atoms, 48 k-points, light settings): 11 s on 4 vCPUs (Intel Xeon).", "r²SCAN+rVV10 relaxation, 7 runs (spin-polarised): from 14 s (12 atoms, 32 k-points, 2 steps) to 3.8 min (12 atoms, 120 k-points, 10 steps) on 16 vCPUs (Intel Xeon), summing to 8.2 min.", "r²SCAN+rVV10 single point with band energies, 3 runs (24 atoms, 60 k-points, spin-polarised): from 93 s (bands at 15 k-points) to 2.4 min (bands at 61 k-points) on 16 vCPUs (Intel Xeon), summing to 6.2 min.", "Together these used 6.6 vCPU-hours."]}}